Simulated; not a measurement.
{"formula": "Ba2LaNpO6", "space_group": "P2_1/c", "property": "orbital make-up of the electronic states", "method": {"name": "r²SCAN+U (U = 1 eV on Np), with Löwdin's projections of the states", "program": "dft", "known_error": "We haven't tested it with a U on an f shell, and without a U another choice of orbitals often changes a share by 10 to 60% of itself, and typically moves a centre by 0.1 eV, or by 0.3 for an early metal's d and 0.7 for a metal's p."}, "notes": ["The DFT code projects the states on free atoms' orbitals, made orthogonal by Löwdin's method, and our own script averages over energy, so counts and shares are approximate.", "A shell's centre is the mean energy of the middle 80% of its filled states, over all its element's atoms, and its marks are the means around their 10% and 90% points. Its count includes its share of the bonds, so a formally empty shell has one too.", "What a shell has below the lowest energy that is counted, as in the 2s bands of N, O and F, is left out, so its count can be short.", "Energies are from the valence-band top, and states are counted down to −12 eV, or −17 for Ba 5p. A shell may have gaps between its marks, so its centre is a mean and needn't be a level. Weight in a distant band can pull a mark far out, and the centre too.", "The U lowers the filled states of the shell that it acts on and raises the empty ones, so these figures depend on its size.", "In reality the 5f states of Np are much changed by spin–orbit coupling and by correlation, which are left out, so their figures are only a rough guide.", "The shares of the highest filled and the lowest empty state are means over any states that are degenerate with them. Those within 0.3 eV can differ, since a flatter band nearby can outweigh that state.", "The rest of the states lies in shells that aren't named, such as most elements' outer s, or in no orbital, as between the atoms. Most metals' empty p shells aren't projected on, so their neighbours' counts and shares take in part of that weight.", "The empty d shell of Ba is projected on for the shares, and not for the counts.", "The d shells of Ba, La and Np are wide enough to take in part of the neighbours' states, so their weight in the filled states can be too high.", "The f shell of La is empty in the free atom, so its count is mixed in from other states, and its weight in the filled states depends much on the projection.", "These states are calculated without spin–orbit coupling, which would split Ba 5p.", "The remaining notes are on the crystal's structure and ground state.", "The ground state's moments on neptunium are the spins alone, without the orbital moments that spin–orbit coupling brings. The real moments on neptunium, and their order, may be quite different, or they may vanish.", "With spin–orbit coupling a gap in r²SCAN+U is usually too narrow, so it needn't be nearer the real one than the gap without.", "r²SCAN+U can choose the wrong magnetic order, or give one to a crystal that really has none."], "caution": "The crystal's structure or ground state is in some doubt; see the notes after the results.", "values": {"filled_shells": {"Ba 5p": {"electrons_per_atom": 5.9, "centre_eV": -12.13, "lower_mark_eV": -12.3, "upper_mark_eV": -11.5}, "La 5d": {"electrons_per_atom": 1.2, "centre_eV": -3.37, "lower_mark_eV": -4.3, "upper_mark_eV": -2.1}, "La 4f": {"electrons_per_atom": 0.3, "centre_eV": -2.46, "lower_mark_eV": -3.6, "upper_mark_eV": -1.6}, "Np 6d": {"electrons_per_atom": 1.6, "centre_eV": -3.77, "lower_mark_eV": -4.3, "upper_mark_eV": -3.2}, "Np 5f": {"electrons_per_atom": 3.6, "centre_eV": -1.67, "lower_mark_eV": -3.2, "upper_mark_eV": -0.1}, "O 2p": {"electrons_per_atom": 4.8, "centre_eV": -2.82, "lower_mark_eV": -4.0, "upper_mark_eV": -1.8}}, "shares_within_0.3_eV_of_the_valence_band_top_percent": {"Np 5f": 76, "O 2p": 19, "Ba 5d": 2, "La 5d": 1, "the rest": 1}, "shares_within_0.3_eV_of_the_conduction_band_bottom_percent": {"Np 5f": 79, "O 2p": 13, "La 5d": 2, "Ba 5d": 2, "La 4f": 1, "the rest": 3}, "shares_of_the_highest_filled_state_percent": {"Np 5f": 73, "O 2p": 24, "Ba 5d": 1, "La 4f": 1, "the rest": 1}, "shares_of_the_lowest_empty_state_percent": {"Np 5f": 78, "O 2p": 10, "La 5d": 6, "Ba 5d": 3, "La 4f": 1, "the rest": 2}}, "structure": {"cell": {"a": 6.282, "b": 6.283, "c": 10.823, "beta": 124.98}, "sites": [["Ba", "4e", 0.2565, 0.0285, 0.7501], ["La", "2a", 0, 0, 0], ["Np", "2d", 0.5, 0, 0.5], ["O", "4e", 0.1778, 0.0248, 0.2642], ["O", "4e", 0.2717, 0.6993, 0.0418], ["O", "4e", 0.3473, 0.2282, 0.0474]], "relaxed_in": "r²SCAN+U (U = 1 eV on Np)", "starting_structure": "a calculated one from the Alexandria database"}, "ground_state": {"method": "r²SCAN+U", "program": "dft", "energy_above_hull_meV_per_atom": 0, "magnetic_order": "antiferromagnetic"}, "notes_on_the_results": {"notes": ["The highest energy at which Ba 5p holds most of the states is −11.83 eV, and the next band begins 7.25 eV above that.", "The remaining notes are on the crystal's structure and ground state.", "The electrons with a U may settle in several states, and this is the lowest that a search found in this cell.", "The ground state's band edges weren't searched for again with spin–orbit coupling, so its gap with that may be too wide."]}, "run_times": {"this_property": ["r²SCAN+U single point with density of states, 2 runs (40 atoms, 36 k-points, 324-point k-mesh for the density of states, spin-polarised): 4.2 to 4.7 min each on 16 vCPUs.", "Of these, the runs added for the analysis of the shells (methods run: r²SCAN+U) used 76 vCPU-minutes.", "Of these, the runs added for the analysis of the band edges (methods run: r²SCAN+U) used 66 vCPU-minutes.", "A calculation may also rest on runs that weren't added for it."]}}